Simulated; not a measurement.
{"formula": "Nb2Ni2Al", "space_group": "Cmmm", "property": "electric field gradients and quadrupole couplings", "method": {"name": "r²SCAN", "program": "our DFT code", "known_error": "In our tests on 74 crystals, 83 quadrupole couplings of various elements lay typically 10% from the measured ones, and within 25% four times in five, though small ones can be far off."}, "notes": ["The gradients are for atoms at rest. Vzz is the tensor's principal value of largest size. A coupling is the size of eQVzz/h, for the isotope's tabulated quadrupole moment Q (Stone, IAEA, INDC(NDS)-0833, 2021).", "The gradient at Ni is less sure than the known error says. In our repeats of gradients over 0.3 × 10²¹ V/m² that passed our other checks, our DFT code's and VASP's sizes differed by over a quarter at 17 of 48 sites of Ni and 12 of 44 of Ir, against 4% of all others."], "caution": "Some of these results are doubtful; see the notes after them.", "values": {"sites": {"Nb": {"Vzz_1e21_V_per_m2": 1.91, "asymmetry": 0.15, "isotope": "93Nb", "quadrupole_coupling_size_MHz": 14.8, "highest_NQR_line_MHz": 2.46}, "Ni": {"Vzz_1e21_V_per_m2": 2.43, "asymmetry": 0.5, "isotope": "61Ni", "quadrupole_coupling_size_MHz": 9.5, "highest_NQR_line_MHz": 4.95}, "Al": {"Vzz_1e21_V_per_m2": 1.68, "asymmetry": 0.5, "Vzz_axis": "along c (towards a neighbouring Al)", "isotope": "27Al", "quadrupole_coupling_size_MHz": 5.95, "highest_NQR_line_MHz": 1.71}}}, "structure": {"cell": {"a": 4.14, "b": 12.512, "c": 2.747}, "sites": [["Nb", "4i", 0, 0.1224, 0], ["Ni", "4j", 0, 0.3039, 0.5], ["Al", "2c", 0.5, 0, 0.5]], "relaxed_in": "r²SCAN", "starting_structure": "a calculated one from the Alexandria database"}, "ground_state": {"method": "r²SCAN", "program": "our DFT code", "energy_above_hull_meV_per_atom": 65, "magnetic_order": "none"}, "notes_on_the_results": {"notes": ["By Löwdin's projections, Al's p orbital along the axis of Vzz holds 0.74 electrons, and the two across it 0.87 each on average. These counts move charge from anions to cations, so they compare only between sites with like neighbours, and to about 0.03 electron. In our tests an imbalance of under 0.2 electron followed the gradient poorly.", "At Nb and Ni, a coarser mesh of k-points may change the gradient by up to a quarter, or by 0.04 × 10²¹ V/m² where it is small."]}, "run_times": {"this_property": ["Our DFT code, r²SCAN single point with electric field gradients (5 atoms, 5,700 k-points): 24 s on 16 vCPUs (Intel Xeon).", "Our DFT code, r²SCAN single point with electric field gradients (5 atoms, 2,400 k-points): 41 s on 4 vCPUs (Intel Xeon).", "Our DFT code, r²SCAN single point (5 atoms, 1,152 k-points): 36 s on 4 vCPUs (Intel Xeon).", "Together these used 12 vCPU-minutes."]}}